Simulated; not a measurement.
{"material": "amorphous SiO₂/largely crystalline HfO₂ with an oxide layer of 75% W and 25% Rb", "family": "dipole layers between amorphous silica and largely crystalline hafnia", "design": {"dopant": "W", "codopant": "Rb", "share": 25}, "added_cations_1e14_per_cm2": {"Rb": 1.81, "W": 5.44}, "method": "Learned potentials made this structure. NEP89 quenched the two films, and PET-MAD relaxed them, and then, with every mass set to 25 u, melted the middle of the stack at 5000 K, held it at 3200 K for 4.5 ps, cooled it to 1400 K in 9 ps and then to 100 K, and relaxed it. r²SCAN at 500 eV (PAW, Γ point, dipole correction) then relaxed it for up to 12 steps, towards 0.12 eV/Å. Atoms tagged 0 stayed where the potentials put them, and those tagged 2 moved as one body. The undoped stacks' and crystalline oxides' values were calculated beforehand in the DFT code, with the same PAW files. A threshold shift is the vacuum step of a blank, which is the same stack with a layer of HfO₂, less this stack's.", "check_against_measurements": "This method missed its check: for six elements, differences between mean shifts were 0.32 V off, where 0.25 was allowed and predicting no change gives 0.44. That supports a large change's direction, and not its size. The other quantities are unchecked. No measured shift was compared for Rb. No measured shift was compared for W.", "limits": "There is no silicon channel, gate metal or fixed charge, and the layer was put at the interface by hand. The potentials have no explicit long-range electrostatics. PET-MAD's energies favour large dipoles more than r²SCAN's do, so it probably exaggerates differences between layers. The slab's free faces can set its gap. The melt's height is fixed by an assumed volume for each oxide, which the added thickness mostly repeats.", "note": "This is one small glass. Its step scatters from glass to glass by 0.6 to 1.2 V, depending on the layer, so only the mean of many is a prediction. A state's shares are as the DFT code divides it among the atoms, and another division would give other shares.", "zero_of_the_shifts": "The blank only adds HfO₂ to HfO₂, which should shift nothing, yet its vacuum step lies 0.26 ± 0.05 V from that of the stack with no layer, for an unknown cause. So the zero of these shifts is unsure by about that much, and those from the blank were mostly more negative than the measured ones.", "threshold_shift_of_all_cells_V": {"mean": -0.943, "standard_error": 0.091, "cells": 125, "mean_from_the_stack_with_no_layer": -0.665}, "r2SCAN": {"vacuum_step_hafnia_less_silica_eV": -1.072, "slab_gap_eV": 3.122, "highest_filled_state_shares": {"O": 0.94, "Si": 0.01, "Hf": 0.04, "W": 0.01, "Rb": 0.0}, "lowest_empty_state_shares": {"O": 0.39, "Si": 0.0, "Hf": 0.06, "W": 0.54, "Rb": 0.0}, "threshold_shift_V": 0.525, "largest_force_left_eV_per_angstrom": 0.093, "dopants": {"Rb": {"effective_coordination_number": 5.92, "oxygen_bond_angstrom": 2.917, "share_of_its_oxygens_on_Si": 0.36, "share_of_its_oxygens_on_Hf": 0.36}, "W": {"effective_coordination_number": 4.51, "oxygen_bond_angstrom": 1.832, "share_of_its_oxygens_on_Si": 0.27, "share_of_its_oxygens_on_Hf": 0.57}}, "Si_O_Si_bridges": 43, "oxygens_on_one_Si": 10, "O_O_bonds": 0}, "structure_from_the_learned_potentials": {"cell_angstrom": [10.5, 10.5, 30.0], "elements": "O O Si Si O O O O O Si O O O Si Si Si O O Si O Si O O Si O Si O Si O O O O O O O Si Si O Si O Si Si Si O O O Si Si O Si O O O O Si O O Si O O O O O O Si O O O O O Si O Hf O O O O Hf Hf Hf O O O O O Hf O Hf O Hf O O O O Hf Hf O O Hf O O O Hf Hf Hf O O O O Hf O O Hf O O Hf Hf O O O O O O O O Hf O Hf O O O O Hf O O O Hf Hf O Hf O O Hf O W O O O O O O O Rb O O O O W O W O O W O O W O O O Rb W", "tags": "010111000101001111101011001110110110000000100001010000011011101101010011221212221111212121112222121211121222112221121122122111121112122122211212111111111111111111111111111", "positions_angstrom": [[4.548, 9.423, 6.113], [9.828, 3.447, 9.209], [1.286, 8.733, 8.722], [0.698, 2.636, 9.54], [8.317, 9.822, 12.377], [3.355, 0.865, 10.4], [8.358, 1.677, 8.283], [8.595, 7.397, 7.576], [8.01, 4.345, 7.388], [4.127, 6.679, 10.055], [7.079, 8.586, 5.623], [0.805, 1.591, 10.787], [4.397, 6.359, 8.5], [4.321, 5.8, 7.003], [5.468, 8.307, 11.981], [3.894, 9.966, 16.261], [8.894, 8.574, 9.994], [8.377, 4.653, 12.126], [9.408, 5.718, 11.467], [0.946, 1.65, 8.265], [9.353, 7.327, 9.031], [2.76, 8.645, 8.035], [5.889, 1.16, 9.497], [4.674, 4.255, 11.491], [8.089, 6.135, 5.397], [7.242, 4.876, 6.044], [6.917, 7.734, 11.551], [4.39, 1.798, 9.577], [5.706, 9.844, 12.427], [6.336, 0.711, 5.141], [4.491, 8.146, 10.652], [2.579, 6.297, 10.396], [6.229, 2.314, 7.181], [4.838, 7.444, 13.203], [3.098, 4.331, 12.007], [0.662, 1.818, 6.654], [0.393, 9.435, 6.047], [3.767, 2.085, 8.115], [6.037, 2.273, 5.583], [2.039, 2.406, 6.079], [8.977, 3.139, 7.852], [6.831, 1.205, 8.181], [1.893, 0.379, 10.898], [0.237, 0.528, 5.748], [6.647, 10.227, 7.56], [4.456, 2.57, 5.442], [3.451, 2.866, 6.698], [8.385, 8.433, 11.562], [1.895, 8.942, 5.606], [1.927, 4.936, 10.992], [9.952, 2.892, 6.569], [6.951, 3.549, 5.072], [3.434, 4.455, 6.98], [9.718, 8.455, 5.454], [8.378, 7.651, 5.989], [4.657, 3.186, 10.309], [1.782, 3.811, 9.811], [3.227, 8.516, 6.46], [5.287, 0.153, 16.522], [0.457, 5.179, 11.634], [1.986, 0.007, 12.494], [3.613, 6.975, 6.133], [5.753, 3.893, 12.612], [5.095, 5.666, 10.866], [6.135, 9.835, 6.063], [9.023, 5.984, 9.897], [0.512, 7.299, 8.899], [9.322, 7.2, 12.198], [0.296, 9.447, 7.66], [5.799, 5.492, 6.437], [7.332, 3.832, 13.091], [1.421, 9.561, 10.098], [1.562, 0.1, 23.399], [5.397, 8.854, 22.92], [2.797, 8.774, 19.913], [0.194, 0.104, 24.872], [9.52, 0.115, 20.506], [9.399, 1.849, 24.499], [1.561, 7.1, 23.398], [9.399, 8.848, 24.502], [0.856, 7.147, 18.907], [3.212, 9.393, 17.648], [9.015, 2.815, 20.46], [2.738, 5.302, 19.319], [5.442, 7.103, 24.878], [4.452, 8.826, 21.095], [8.254, 0.099, 24.927], [5.492, 1.783, 20.606], [2.674, 1.85, 23.115], [4.728, 5.472, 20.382], [8.788, 8.194, 19.832], [7.143, 6.306, 17.077], [0.194, 7.103, 24.872], [8.254, 3.6, 24.926], [4.146, 8.848, 24.503], [6.81, 7.1, 23.404], [3.627, 1.3, 18.282], [0.146, 5.356, 22.915], [7.083, 0.818, 16.922], [7.922, 1.85, 23.116], [2.916, 6.812, 16.457], [7.723, 2.208, 12.884], [6.385, 4.541, 16.361], [1.561, 3.6, 23.398], [3.14, 3.318, 18.371], [8.253, 7.099, 24.929], [5.442, 0.102, 24.876], [7.923, 5.351, 23.115], [0.925, 9.929, 18.714], [0.227, 8.72, 20.3], [7.924, 8.849, 23.116], [5.442, 3.602, 24.878], [4.146, 5.349, 24.504], [6.736, 5.865, 20.159], [1.202, 3.634, 21.269], [4.147, 1.849, 24.505], [2.799, 7.285, 18.335], [6.139, 8.657, 20.152], [0.147, 8.854, 22.915], [5.396, 5.355, 22.921], [4.034, 6.939, 21.415], [0.194, 3.601, 24.87], [3.001, 3.601, 24.926], [6.654, 0.286, 21.395], [7.593, 0.123, 14.958], [7.735, 10.045, 19.86], [6.649, 3.522, 21.2], [6.811, 0.099, 23.404], [0.163, 4.157, 18.674], [1.13, 7.149, 21.346], [9.804, 4.207, 15.982], [3.002, 0.1, 24.927], [6.956, 7.413, 18.662], [0.146, 1.855, 22.913], [2.675, 8.85, 23.112], [1.45, 0.06, 21.167], [9.398, 5.35, 24.5], [6.81, 3.6, 23.404], [5.395, 1.855, 22.92], [0.804, 5.434, 20.363], [4.279, 3.397, 20.154], [3.001, 7.1, 24.925], [0.22, 1.786, 20.848], [2.674, 5.35, 23.114], [6.922, 0.559, 13.356], [4.596, 4.03, 17.357], [0.568, 9.221, 14.755], [7.349, 4.46, 14.558], [2.464, 6.312, 13.909], [9.346, 1.736, 17.381], [4.002, 8.764, 15.194], [4.821, 6.841, 18.793], [9.572, 6.859, 15.157], [6.734, 2.598, 16.38], [9.268, 5.502, 20.398], [7.411, 9.348, 17.934], [4.0, 0.348, 20.624], [1.429, 0.128, 14.273], [7.662, 4.066, 18.372], [2.517, 0.151, 19.236], [2.8, 0.471, 15.488], [6.668, 1.214, 19.034], [8.004, 4.272, 20.065], [1.604, 1.86, 19.375], [1.726, 2.946, 16.835], [10.435, 3.163, 17.19], [0.394, 1.483, 14.436], [5.476, 1.334, 13.881], [4.918, 5.522, 15.167], [3.343, 3.214, 14.572], [3.833, 6.898, 14.76]]}, "structure_after_r2SCAN": {"cell_angstrom": [10.5, 10.5, 30.0], "elements": "O O Si Si O O O O O Si O O O Si Si Si O O Si O Si O O Si O Si O Si O O O O O O O Si Si O Si O Si Si Si O O O Si Si O Si O O O O Si O O Si O O O O O O Si O O O O O Si O Hf O O O O Hf Hf Hf O O O O O Hf O Hf O Hf O O O O Hf Hf O O Hf O O O Hf Hf Hf O O O O Hf O O Hf O O Hf Hf O O O O O O O O Hf O Hf O O O O Hf O O O Hf Hf O Hf O O Hf O W O O O O O O O Rb O O O O W O W O O W O O W O O O Rb W", "tags": "010111000101001111101011001110110110000000100001010000011011101101010011221212221111212121112222121211121222112221121122122111121112122122211212111111111111111111111111111", "positions_angstrom": [[4.548, 9.423, 6.113], [9.83, 3.444, 9.208], [1.286, 8.733, 8.722], [0.701, 2.638, 9.536], [8.366, 9.817, 12.311], [3.36, 0.892, 10.419], [8.358, 1.677, 8.283], [8.595, 7.397, 7.576], [8.01, 4.345, 7.388], [4.139, 6.686, 10.047], [7.079, 8.586, 5.623], [0.808, 1.596, 10.784], [4.397, 6.359, 8.5], [4.321, 5.8, 7.003], [5.508, 8.308, 11.922], [3.954, 9.911, 16.148], [8.926, 8.585, 9.956], [8.403, 4.645, 12.061], [9.433, 5.715, 11.426], [0.946, 1.65, 8.265], [9.362, 7.325, 9.013], [2.76, 8.645, 8.035], [5.888, 1.154, 9.496], [4.7, 4.255, 11.449], [8.089, 6.135, 5.397], [7.242, 4.876, 6.044], [6.951, 7.734, 11.477], [4.394, 1.803, 9.571], [5.752, 9.841, 12.364], [6.336, 0.711, 5.141], [4.51, 8.159, 10.613], [2.594, 6.3, 10.394], [6.229, 2.314, 7.181], [4.906, 7.414, 13.13], [3.127, 4.31, 11.97], [0.662, 1.818, 6.654], [0.393, 9.435, 6.047], [3.767, 2.085, 8.115], [6.037, 2.273, 5.583], [2.039, 2.406, 6.079], [8.977, 3.139, 7.852], [6.831, 1.205, 8.181], [1.898, 0.385, 10.896], [0.237, 0.528, 5.748], [6.647, 10.227, 7.56], [4.456, 2.57, 5.442], [3.451, 2.866, 6.698], [8.417, 8.426, 11.512], [1.895, 8.942, 5.606], [1.948, 4.931, 10.976], [9.952, 2.892, 6.569], [6.951, 3.549, 5.072], [3.434, 4.455, 6.98], [9.718, 8.455, 5.454], [8.378, 7.651, 5.989], [4.679, 3.215, 10.245], [1.791, 3.809, 9.794], [3.227, 8.516, 6.46], [5.363, 0.073, 16.377], [0.474, 5.175, 11.604], [1.974, -0.001, 12.487], [3.613, 6.975, 6.133], [5.792, 3.858, 12.543], [5.111, 5.679, 10.855], [6.135, 9.835, 6.063], [9.029, 5.98, 9.865], [0.512, 7.299, 8.899], [9.346, 7.195, 12.157], [0.296, 9.447, 7.66], [5.799, 5.492, 6.437], [7.372, 3.803, 13.008], [1.433, 9.567, 10.092], [1.641, 0.034, 23.256], [5.476, 8.788, 22.777], [2.841, 8.704, 19.807], [0.273, 0.037, 24.729], [9.607, 0.038, 20.368], [9.478, 1.783, 24.356], [1.64, 7.034, 23.255], [9.478, 8.782, 24.359], [0.913, 7.086, 18.776], [3.317, 9.326, 17.548], [9.085, 2.745, 20.277], [2.805, 5.249, 19.217], [5.521, 7.036, 24.735], [4.52, 8.744, 20.961], [8.333, 0.033, 24.784], [5.561, 1.718, 20.479], [2.753, 1.784, 22.972], [4.792, 5.398, 20.25], [8.866, 8.14, 19.67], [7.17, 6.266, 16.945], [0.274, 7.036, 24.729], [8.333, 3.534, 24.783], [4.226, 8.782, 24.36], [6.89, 7.034, 23.261], [3.707, 1.26, 18.157], [0.226, 5.289, 22.772], [7.144, 0.791, 16.812], [8.001, 1.784, 22.972], [2.975, 6.758, 16.343], [7.783, 2.196, 12.781], [6.398, 4.502, 16.256], [1.641, 3.534, 23.255], [3.17, 3.277, 18.263], [8.332, 7.033, 24.786], [5.522, 0.035, 24.733], [8.002, 5.285, 22.972], [1.017, 9.878, 18.56], [0.308, 8.651, 20.161], [8.004, 8.783, 22.973], [5.522, 3.535, 24.735], [4.225, 5.283, 24.361], [6.797, 5.784, 20.005], [1.27, 3.562, 21.13], [4.226, 1.782, 24.362], [2.859, 7.224, 18.222], [6.233, 8.58, 20.055], [0.226, 8.788, 22.772], [5.475, 5.288, 22.778], [4.106, 6.864, 21.287], [0.273, 3.535, 24.727], [3.08, 3.534, 24.783], [6.738, 0.227, 21.257], [7.676, 0.109, 14.854], [7.811, 9.986, 19.728], [6.726, 3.454, 21.06], [6.89, 0.033, 23.261], [0.26, 4.097, 18.524], [1.193, 7.075, 21.207], [9.906, 4.169, 15.837], [3.081, 0.033, 24.784], [7.02, 7.372, 18.532], [0.226, 1.788, 22.77], [2.754, 8.784, 22.969], [1.526, 0.001, 21.034], [9.477, 5.283, 24.357], [6.889, 3.534, 23.261], [5.474, 1.789, 22.777], [0.859, 5.361, 20.234], [4.337, 3.319, 20.03], [3.08, 7.033, 24.782], [0.281, 1.718, 20.709], [2.753, 5.284, 22.97], [6.984, 0.551, 13.268], [4.62, 4.017, 17.268], [0.569, 9.179, 14.739], [7.4, 4.414, 14.48], [2.482, 6.319, 13.771], [9.381, 1.706, 17.248], [3.985, 8.724, 15.062], [4.872, 6.799, 18.68], [9.529, 6.836, 15.113], [6.712, 2.551, 16.274], [9.327, 5.438, 20.255], [7.455, 9.297, 17.805], [4.079, 0.269, 20.489], [1.427, 0.087, 14.268], [7.74, 4.03, 18.206], [2.595, 0.098, 19.105], [2.829, 0.428, 15.442], [6.746, 1.162, 18.914], [8.069, 4.205, 19.908], [1.668, 1.793, 19.244], [1.806, 2.866, 16.7], [10.513, 3.102, 17.035], [0.399, 1.44, 14.471], [5.541, 1.328, 13.8], [4.924, 5.45, 15.033], [3.452, 3.091, 14.486], [3.854, 6.852, 14.644]]}, "run_times": ["melt and quench of 2 cells with the learned potential PET-MAD, 64 runs (171 atoms): 2,789 to 5,677 s each on 4 vCPUs (AMD EPYC, Intel Xeon).", "r²SCAN relaxation, 128 runs (171 atoms): 146 to 1,477 s each on 16 vCPUs (AMD EPYC, Intel Xeon).", "HSE06 single point, 4 runs (171 atoms): 483 to 1,180 s each on 16 vCPUs (AMD EPYC, Intel Xeon)."]}